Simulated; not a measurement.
{"film": "amorphous In–Ga oxide (In:Ga = 1:1)", "defect": "one added H", "method": "Plane-wave PAW DFT in VASP 6.6.1, with the potentials In_d, Ga_d_GW, Zn, O and H, at 450 eV, in a periodic amorphous cell of about 72 metal atoms, made self-consistent at the one k-point (¼, ¼, ¼). Each run begins with a rough one in PBEsol, which in a charged cell gives a BRMIX warning, as it starts from neutral atoms. Every run is a single point at a structure that r²SCAN relaxed in our DFT code, in a cell that a learned potential had quenched. A defect's structure is a minimum from a search about one site. It needn't be the lowest there, nor its charge the stable one. The cell has one defect for about 100 O, and a uniform background cancels any charge. Its O are matched to the perfect film's by the least movement, which also names any vacant site, and a distance from the defect is from the nearest of that site and its H. r²SCAN and LAK are meta-GGAs, and HSE06 is a screened hybrid. A shift is a core electron's binding energy, as XPS sees it, less its element's mean in the perfect cell. An initial-state shift has no hole, and is that of the depth of r²SCAN's 1s level, for the metals too. A shift with the hole comes from the cost in total energy of taking an electron from one atom's O 1s, In 3d, Ga 2p or Zn 2p shell and out of the cell, while the valence electrons relax, without spin, and the atoms and the other core electrons are held. That cost less the 1s level's depth is set against its mean over eight O, or two atoms of that metal, drawn at random from the perfect cell, and the difference is added to the initial-state shift. A defect's cell is aligned with the perfect one on the levels of the half of the atoms that lie furthest from the defect. The atoms described are any hydroxyl's O, the nearest metal to any H on metal and, where electrons are trapped, the nearby metal or pair of metals whose spheres gain most s electrons in r²SCAN. Beside an H, those must also match the metals that hold the electrons in our DFT code. If that leaves no O or no metal, the most changed one is added, which is that within 4 Å whose 1s level the defect moves most, up or down. In, Ga and Zn count as bonded to O within 2.65, 2.35 and 2.5 Å, and to H within 2.45, 2.2 and 2.25, and H to O within 1.3.", "film's_making": "The film is modelled by 8 cubic, periodic and stoichiometric cells of 180 atoms, with no surface and no hydrogen of their own. A learned potential cooled each from a melt, at 10 K/ps from 1,900 to 700 K, at no pressure. r²SCAN relaxed the cells to zero pressure, though a cube keeps a shear stress of about 1 GPa, and aged them: it put a vacancy (neutral, and +2) or a proton at each O, or a hydride beside each metal atom, relaxed, undid that and relaxed again, and kept any form that was over 0.04 eV lower with no O–O or metal–metal bond. A wider search can still find lower ones. A sputtered or ALD film isn't made so, and its structure may differ.", "known_errors": "An initial-state shift can have the wrong sign beside a defect: in our first 450 or so defects, r²SCAN's hole added 0.4 to 1.0 eV at a hydroxyl, and took 0.3 to 1.0 eV from a metal with trapped electrons, 0.2 ± 0.1 from a hydride's metal and 0.1 ± 0.2 from an O beside a vacancy. Beside a charged defect that was alone, with no free carriers, the shifts would be roughly 0.2 eV higher for each positive charge and lower for each negative one, which can be 100% of them, and that isn't added. The few drawn atoms leave the zero of the shifts with a hole unsure by about 0.04 eV, or 8% of a shift of 0.5 eV. In five defects' cells, a cutoff of 600 eV or four k-points moved r²SCAN's shifts by at most 0.01 eV, or 2% of their mean size. Between gases, such shifts were within about 5% of those of PySCF with all electrons, though each metal had only two or three gases. No larger cell was tried, and no second code has repeated a film.", "lab_check": "Against hydroxyls' measured O 1s shifts in eight crystalline hydroxides and oxyhydroxides, r²SCAN's were 14% (0.16 eV) off on average, mostly too small, which passes our bar of 25%. LAK's and HSE06's were 12% off. In amorphous InGaZnO₄, ZnGa₂O₄ and ZnAl₂O₄, seven separations of O 1s from a metal's line, less the same in that metal's own oxide, were 92% (0.23 eV) off in r²SCAN, which misses that bar, though the sources themselves scatter by 0.1 to 0.3 eV. The shifts of metal–metal bonds in GaSe and InSe had the right sign and were 33% too small, but are too few for a test. No shift at a vacancy or a hydride was checked.", "series": "XPS shifts: added H atoms in amorphous In–Ga oxide (In:Ga = 1:1)", "cell": {"name": "cell 4, site 163", "atoms_with_no_defect": "In36 Ga36 O108", "side_Å": 13.31, "film's_density_g/cm³": 6.02}, "charge": "−1", "hydrogen_is": "H on metal", "atoms_within_4_Å_of_the_defect_or_described_below,_by_their_numbers_in_this_cell,_xyz_in_Å": "H 180: 0.00 0.00 0.00; In 23: 0.84 1.37 0.59; In 27: -0.83 -1.37 1.16; O 82: -0.37 -2.02 -0.90; O 113: 2.22 1.48 -1.05; O 135: -0.98 0.25 2.71; O 173: -2.73 -0.69 0.64; O 123: -1.94 -0.14 -2.31; O 149: 0.92 -2.28 1.81; O 99: -0.27 2.96 1.11; Ga 36: 2.20 0.20 -2.37; O 163: -2.26 2.26 -0.82; O 178: 2.41 -1.56 -1.74; O 133: 2.51 1.61 1.75; Ga 38: -1.70 -2.01 -2.29; In 4: -3.35 0.51 -0.91; Ga 58: -0.87 0.87 -3.39; Ga 43: 0.96 -2.85 -2.00; O 134: 0.80 0.16 -3.54; O 161: -2.02 -3.16 1.33", "about_this_form": ["This form came from a search for H on metal, which usually isn't the lowest at this charge: in r²SCAN a hydroxyl beside a metal–metal bond is often lower.", "The film doesn't go back once this defect is undone, so its changes include a lasting rearrangement."], "atoms": [{"line": "O 1s of atom 149", "is": "the most changed O within 4 Å", "neighbours_(and_how_many_O_each_metal_has)": "Ga at 1.84 Å (4 O), Ga at 1.88 Å (4 O), In at 2.08 Å (5 O)", "from_the_defect_Å": 3.06, "in_the_perfect_film": "Ga at 1.82 Å (4 O), Ga at 1.85 Å (4 O), In at 2.10 Å (5 O)", "moved_from_there_Å": 0.33, "initial-state_shift_in_r²SCAN_eV": 0.39, "of_which_the_change_from_the_perfect_film_eV": 0.34, "shift_with_the_hole_eV": {"r²SCAN": 0.58, "LAK": 0.59, "HSE06": 0.59}}, {"line": "In 3d of atom 23", "is": "the nearest metal to an H on metal", "neighbours": "O at 2.00, 2.05 and 2.14 Å; H at 1.71 Å; nearest metal In at 3.19 Å", "from_the_defect_Å": 1.71, "in_the_perfect_film": "O at 2.00, 2.02, 2.10 and 2.14 Å; nearest metal In at 3.19 Å", "moved_from_there_Å": 0.18, "initial-state_shift_in_r²SCAN_eV": 0.08, "of_which_the_change_from_the_perfect_film_eV": 0.57, "shift_with_the_hole_eV": {"r²SCAN": -0.02, "LAK": -0.07, "HSE06": -0.01}}], "other_atoms_within_4_Å": {"columns": "the atom (and its neighbours), its distance from the defect in Å, its initial-state shift in r²SCAN, and the change in that from the perfect film, in eV", "rows": ["In 27 (5 O and 1 H, was 5 O) 1.98 -0.08 0.40", "O 82 (InGa2, was In2) 2.24 -0.89 0.21", "O 113 (In2Ga) 2.86 -0.13 0.11", "O 135 (InGa2) 2.89 0.23 -0.05", "O 173 (In2Ga) 2.89 -0.32 0.10", "O 123 (InGa2) 3.02 0.05 -0.33", "O 99 (In2Ga) 3.17 -0.41 0.04", "Ga 36 (4 O) 3.24 -0.13 0.02", "O 163 (In3) 3.30 -0.25 0.01", "O 178 (InGa2) 3.36 0.36 -0.15", "O 133 (In2Ga) 3.46 -0.18 0.20", "Ga 38 (5 O, was 4 O) 3.49 -0.08 -0.63", "In 4 (5 O) 3.51 -0.31 0.03", "Ga 58 (4 O) 3.60 0.10 -0.15", "Ga 43 (5 O, was 4 O) 3.61 0.14 -0.32", "O 134 (InGa2) 3.63 -0.15 -0.07", "O 161 (In3Ga) 3.98 -0.12 -0.14"]}, "initial-state_shifts_in_r²SCAN_of_the_cell's_108_O": {"mean_change_from_the_perfect_film_of_the_12_within_4_Å_eV": 0.02, "greatest_eV": {"here": 0.76, "at_the_same_sites_in_the_perfect_film": 0.99}, "number_over_+0.8_eV": {"here": 0, "at_the_same_sites_in_the_perfect_film": 1}}, "rough_addition_to_the_shifts_beside_the_defect_if_it_were_alone,_with_no_background_or_free_carriers,_as_a_point_charge_in_the_film's_calculated_static_permittivity_eV": -0.2, "mean_seconds_for_one_hole_on_16_vCPUs,_with_the_last_two_starting_from_r²SCAN's_orbitals": {"the start in PBEsol": 207, "r²SCAN": 328, "LAK": 370, "HSE06": 2385}, "run_times": ["r²SCAN ground state, with core levels and field gradients, in VASP, 2 runs (180 to 181 atoms): 673 to 800 s each on 16 vCPUs (AMD EPYC).", "single points with a core hole in r²SCAN, then LAK, then HSE06, in VASP, 2 runs (181 atoms): 3,279 to 3,305 s each on 16 vCPUs (AMD EPYC).", "LAK ground state, with core levels and field gradients, in VASP (181 atoms): 1,295 s on 16 vCPUs (AMD EPYC).", "HSE06 ground state, with core levels and field gradients, in VASP (181 atoms): 4,736 s on 16 vCPUs (AMD EPYC)."]}